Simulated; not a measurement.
{"formula": "Cs2CdPdF6", "space_group": "I4/mmm", "property": "band gap", "method": {"name": "HSE06, without phonons or spin–orbit coupling, but for the values that name the coupling", "program": "dft", "known_error": "We have no test on such crystals, and in our tests on nine compounds of Pd, Pt or Ir without moments, none an oxide, fluoride or chloride, HSE06 missed the measured gap by 0.3 eV on average, either way."}, "notes": ["If this gap lies between the filled and the empty d levels of Pd, excitations within that shell can absorb light far below it.", "Coordinates of k are in the reciprocal axes of the conventional cell."], "values": {"band_gap_eV": 3.25, "gap_type": "indirect", "valence_top_at": "Γ", "conduction_bottom_at": "zone-boundary point k = (0.5, 0.5, 0.5)", "least_direct_gap_eV": 3.43, "least_direct_gap_at": "zone-boundary point k = (0.5, 0.5, 0.5)", "band_gap_with_spin_orbit_eV": 3.22}, "structure": {"cell": {"a": 6.051, "c": 10.178}, "sites": [["Cs", "4d", 0, 0.5, 0.25], ["Cd", "2a", 0, 0, 0], ["Pd", "2b", 0, 0, 0.5], ["F", "4e", 0, 0, 0.2063], ["F", "8h", 0.2678, 0.2678, 0]], "relaxed_in": "r²SCAN", "starting_structure": "a calculated one from the Alexandria database"}, "ground_state": {"method": "r²SCAN", "program": "dft", "energy_above_hull_meV_per_atom": 42, "band_gap_eV": 1.51, "magnetic_order": "none"}, "notes_on_the_results": {"notes": ["The gap with spin–orbit coupling is HSE06's, less the 0.03 eV that the coupling takes from the gap in r²SCAN on this structure."]}, "run_times": {"this_property": ["HSE06 single point with band energies (10 atoms, 75 k-points, bands at 4 k-points): 24 s on 16 vCPUs (Intel Xeon).", "r²SCAN+SOC single point with band energies (10 atoms, 75 k-points, with a search for the band edges over many further k-points): 16 s on 16 vCPUs (Intel Xeon).", "Together these used 11 vCPU-minutes.", "Of these, the runs added for a study of the band edges with spin–orbit coupling (methods run: r²SCAN+SOC) used 4.3 vCPU-minutes.", "A calculation may also rest on runs that weren't added for it."]}}